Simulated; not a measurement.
{"formula": "Ba6MgSi2", "space_group": "Immm", "property": "relaxed structure and formation energy", "method": {"name": "r²SCAN", "program": "dft", "known_error": "On alloys and other crystals with few anions or none in our tests, it missed measured formation enthalpies by 0.05 eV per atom and volumes by 1.5% on average. Its competing phases and elements may have used any of our builds. Put on one zero, their energies agreed within 0.13 meV per atom in nine of ten, but about one magnetic run in fifty ended in another state."}, "notes": ["A learned potential took the relaxation's first steps, and DFT finished it. No distortion of lower symmetry was looked for, except any that an order of spins or orbitals brings, so the crystal may be unstable against one.", "The hull is built from a list of measured and predicted phases of these elements, in the same method. Most of those were relaxed by a learned potential and then loosely by DFT, which in a few left the potential's cell as it was.", "The states at the Fermi level are averaged over about 0.1 eV.", "A label such as Ba1 counts that element's sites, in the structure's order.", "The formation energy is relative to bcc Ba, hcp Mg and diamond Si.", "Our list of phases has no other structure of this formula, so none was compared."], "caution": "Some of these results are doubtful; see the notes after them.", "values": {"formation_energy_eV_per_atom": -0.263, "energy_above_hull_meV_per_atom": 52, "cohesive_energy_eV_per_atom": 2.85, "band_gap_eV": 0.0, "states_at_fermi_level_per_eV_per_atom": 0.34, "unenhanced_sommerfeld_coefficient_mJ_per_K2_per_mol_of_atoms": 0.81, "density_g_per_cm3": 3.73, "volume_Å3_per_atom": 44.74, "magnetic_order": "antiferromagnetic", "kind_of_order_is_decided_in_this_method": true, "net_moment_μB_per_formula_unit": 0.0, "dimensions_of_bonding": 3, "is_polar": false, "nearest_neighbours_Å": {"Si–Si": 2.46, "Ba–Si": 3.35, "Ba–Mg": 3.69}, "neighbours": {"Ba1": "3 Si (2 at 3.35 and 1 at 3.42 Å), 10 Ba at 4.00 to 4.50 Å and 1 Mg at 4.15 Å", "Ba2": "2 Si at 3.37 and 3.90 Å, 2 Mg at 3.69 and 4.18 Å and 6 Ba (2 at 4.00, 2 at 4.25 and 2 at 4.34 Å)", "Ba3": "2 Si at 3.39 Å (43° apart), 2 Mg at 3.98 and 4.42 Å and 9 Ba at 4.20 to 4.47 Å [1 more Si at 4.19 Å]", "Mg1": "8 Ba (4 at 3.69 and 4 at 3.98 Å)", "Mg2": "12 Ba (4 at 4.15, 4 at 4.18 and 4 at 4.42 Å) [icosahedron]", "Si1": "1 Si at 2.52 Å and 6 Ba (4 at 3.35 and 2 at 3.37 Å)", "Si2": "1 Si at 2.46 Å and 8 Ba (4 at 3.39, 2 at 3.42 and 2 at 3.90 Å)"}, "energy_above_that_mixture_meV_per_atom": 52}, "structure": {"cell": {"a": 11.66, "b": 11.5, "c": 12.012}, "sites": [["Ba", "8l", 0, 0.3073, 0.319], ["Ba", "8m", 0.2177, 0, 0.2235], ["Ba", "8n", 0.18, 0.2943, 0], ["Mg", "2a", 0, 0, 0], ["Mg", "2c", 0.5, 0.5, 0], ["Si", "4e", 0.392, 0, 0], ["Si", "4j", 0.5, 0, 0.3974]], "relaxed_in": "r²SCAN", "before_relaxation": {"source": "a calculated one from the Alexandria database", "space_group": "Immm", "cell": {"a": 11.494, "b": 11.615, "c": 11.931}, "sites": [["Ba", "8l", 0, 0.3075, 0.3188], ["Ba", "8m", 0.2157, 0, 0.2284], ["Ba", "8n", 0.1806, 0.2905, 0], ["Mg", "2a", 0, 0, 0], ["Mg", "2c", 0.5, 0.5, 0], ["Si", "4e", 0.3907, 0, 0], ["Si", "4j", 0.5, 0, 0.3978]]}}, "notes_on_the_results": {"notes": ["The relaxed crystal is itself among the listed phases, one from Alexandria.", "DFT often gives a metal weak moments that the real one lacks, so this one's may not be real.", "In its magnetic order, a distortion strains the crystal by up to 0.5% and shifts atoms by up to 0.03 Å, which is averaged out in the structure that is given."]}, "run_times": {"relaxation_and_ground_state": ["The learned potential PET-MAD, first guess at the structure, which DFT may not use (18 atoms): 13 s on 4 vCPUs (AMD EPYC).", "r²SCAN single point (18 atoms, 16 k-points, spin-polarised): 45 s on 4 vCPUs (AMD EPYC).", "r²SCAN single point, 7 runs (light settings): from 9 s (18 atoms, 72 k-points) to 2.1 min (36 atoms, 32 k-points, spin-polarised) on 16 vCPUs (AMD EPYC), summing to 6.8 min.", "r²SCAN relaxation, 7 runs (spin-polarised): from 66 s (18 atoms, 108 k-points, 2 steps) to 3.3 min (36 atoms, 30 k-points, 6 steps) on 16 vCPUs (AMD EPYC), summing to 16 min.", "r²SCAN single point with band energies (36 atoms, 63 k-points, bands at 42 k-points, spin-polarised): 4.1 min on 16 vCPUs (AMD EPYC).", "Together these used 7.3 vCPU-hours."]}}